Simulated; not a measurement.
{"formula": "MgCd2F6", "space_group": "P4_2/mnm", "property": "band gap", "method": {"name": "HSE06, without phonons or spin–orbit coupling, but for the values that name the coupling", "program": "dft"}, "notes": ["HSE06's band edges were sought on its k-mesh, at points where the ground state's bands lie at or near their edges, and where its own levels pointed to a narrower gap. So a place that symmetry doesn't fix is usually taken from those bands, and is only rough.", "Coordinates of k are in the reciprocal axes of the conventional cell."], "structure": {"cell": {"a": 4.955, "c": 10.026}, "sites": [["Mg", "2a", 0, 0, 0], ["Cd", "4e", 0, 0, 0.3342], ["F", "4f", 0.2851, 0.2851, 0], ["F", "8j", 0.314, 0.314, 0.3484]], "relaxed_in": "r²SCAN", "starting_structure": "a calculated one from the Alexandria database"}, "values": {"band_gap_eV": 5.91, "gap_type": "indirect", "valence_top_at": "near k = (0.43, 0, 0)", "conduction_bottom_at": "Γ", "least_direct_gap_eV": 6.22, "least_direct_gap_at": "Γ", "band_gap_with_spin_orbit_eV": 5.9}, "ground_state": {"method": "r²SCAN", "program": "dft", "energy_above_hull_meV_per_atom": 42, "band_gap_eV": 4.51, "magnetic_order": "none"}, "notes_on_the_results": {"notes": ["The gap with spin–orbit coupling is HSE06's, less the 0.01 eV that the coupling takes from the gap in r²SCAN on this structure."], "on_the_method": {"known_error": "In our tests on ten ionic halides to which it gave 4 to 6 eV, HSE06 was 1.1 to 2.6 eV narrower than the measured band gap."}}, "run_times": {"this_property": ["HSE06 single point with band energies (18 atoms, 32 k-points, bands at 2 k-points): 23 s on 16 vCPUs (Intel Xeon).", "r²SCAN+SOC single point with band energies (18 atoms, 75 k-points, with a search for the band edges over many further k-points): 13 s on 16 vCPUs (Intel Xeon).", "Together these used 9.6 vCPU-minutes.", "Of these, the runs added for a study of the band edges with spin–orbit coupling (methods run: r²SCAN+SOC) used 3.5 vCPU-minutes.", "A calculation may also rest on runs that weren't added for it."]}}